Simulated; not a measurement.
{"formula": "CoPd2Te2", "space_group": "Ibam", "property": "Bader charges", "method": {"name": "r²SCAN, with Bader's analysis of the density", "program": "our DFT code", "known_error": "In our tests on over 100 crystals, our DFT code's and VASP's mean charges of an element differed by 0.01 e in the median, and by about 0.3 e at most, in perchlorates, where our DFT code's match a calculation with all the electrons."}, "notes": ["A Bader charge is not an oxidation state: in a salt it's usually smaller, and in an alloy it also counts how the atoms share the space.", "Our own script averages the atoms' charges, and gives any maximum of the density on a bond between two like atoms of a non-metal or metalloid to those atoms.", "Electrons between the atoms, as in an electride, count as an atom's unless the density has a maximum there.", "The values leave out spin–orbit coupling.", "The remaining notes are on the crystal's structure and ground state.", "r²SCAN puts the magnetic metals Cr, Fe and Co too low in energy beside many of their compounds, so this crystal's energy above the hull may be too high."], "caution": "The crystal's structure or ground state is in some doubt; see the notes after the results.", "structure": {"cell": {"a": 6.307, "b": 11.152, "c": 5.219}, "sites": [["Co", "4a", 0, 0, 0.25], ["Pd", "8j", 0.1319, 0.3935, 0], ["Te", "8j", 0.2163, 0.1422, 0]], "relaxed_in": "r²SCAN", "starting_structure": "a calculated one from the Materials Project"}, "values": {"mean_charges_e": {"Co": 0.06, "Pd": -0.13, "Te": 0.1}, "mean_basin_volumes_Å3": {"Co": 11.6, "Pd": 17.5, "Te": 22.5}}, "ground_state": {"method": "r²SCAN", "program": "our DFT code", "energy_above_hull_meV_per_atom": 72, "magnetic_order": "antiferromagnetic", "kind_of_order_is_decided_in_this_method": false}, "notes_on_the_results": {"notes": ["The remaining notes are on the crystal's structure and ground state.", "The magnetic order is undecided, since the lowest states are too close to rank with confidence. DFT often gives a metal weak moments that the real one lacks, so this one's may not be real."]}, "run_times": {"this_property": ["Our DFT code, r²SCAN single point with Bader charges (20 atoms, 288 k-points, spin-polarised): 3.0 min on 16 vCPUs (AMD EPYC)."]}}